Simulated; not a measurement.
{"formula": "Tl2PbSiO4", "space_group": "Pmn2_1", "property": "refractive index and optical absorption", "method": {"name": "r²SCAN+rVV10 by independent particles, moved to HSE06's gap, without excitons, local fields, phonons or spin–orbit coupling", "program": "dft", "known_error": "In our tests on 54 crystals with direct gaps over 1.2 eV, it missed the refractive index measured below the gap by 3% on average, while Abbe numbers were about a quarter too high, and absorption near the edge was often only half the measured."}, "notes": ["Local fields would lower the index and the absorption most for light polarised perpendicular to its layers. In our tests on four layered semiconductors, that index less the one within the layers was 0.2 to 0.6 too high, so a large birefringence may be half the real one, and a small one many times too small or of the wrong sign. If p, d or f levels of Tl and Pb form a band edge, spin–orbit coupling mixes them, which can brighten a weak or forbidden transition, though not one that parity forbids, and can shrink the spread between polarisations.", "The onsets share the error of HSE06's gap. In our tests on 150 semiconductors to which it gave 1 to 4 eV, HSE06 missed the measured gap by 0.3 eV on average, and was up to about 1 eV too narrow in ionic ones.", "Coordinates of k are in the reciprocal axes of the conventional cell.", "The remaining notes are on the crystal's structure and ground state.", "The gap in r²SCAN+rVV10 is typically 20 to 30% too narrow, by our tests.", "With spin–orbit coupling a gap in r²SCAN+rVV10 is usually too narrow, so it needn't be nearer the real one than the gap without."], "caution": "Some of these results are doubtful; see the notes after them.", "structure": {"cell": {"a": 7.597, "b": 7.57, "c": 5.151}, "sites": [["Tl", "4b", 0.2188, 0.1772, 0], ["Pb", "2a", 0, 0.6913, 0.0044], ["Si", "2a", 0, 0.4102, 0.4782], ["O", "2a", 0, 0.413, 0.1542], ["O", "2a", 0, 0.621, 0.5674], ["O", "4b", 0.1782, 0.3143, 0.5781]], "relaxed_in": "r²SCAN+rVV10", "starting_structure": "a calculated one from the Alexandria database"}, "values": {"refractive_index_at_long_wavelengths": 2.24, "electronic_permittivity": 5.04, "refractive_index_at_589_nm": 2.38, "refractive_index_at_589_nm_by_polarisation": {"along a": 2.42, "along b": 2.34, "along c": 2.38}, "birefringence_at_long_wavelengths": 0.054, "birefringence_at_589_nm": 0.083, "abbe_number": null, "onset_of_direct_absorption_at_1_per_μm_eV": 3.16, "onset_above_band_gap_eV": 0.66, "onset_of_direct_absorption_at_10_per_μm_eV": 3.42, "direct_absorption_at_589_nm_per_μm": 0, "efficiency_of_an_ideal_solar_cell_0.5_μm_thick_by_direct_absorption_percent": 3.6}, "ground_state": {"method": "r²SCAN+rVV10", "program": "dft", "energy_above_hull_meV_per_atom": 44, "magnetic_order": "none"}, "notes_on_the_results": {"notes": ["Every transition is moved up by 0.50 eV, which makes the least direct gap 2.58 eV, as in HSE06. The band gap in HSE06 is 2.50 eV, and without phonons nothing is absorbed between the two.", "The transition across r²SCAN+rVV10's least direct gap, at the zone-boundary point k = (0, 0.5, 0), is forbidden or nearly so: its Kane energy 2|p|²/m is under 0.01 eV. The first transition at that point whose mean Kane energy is 1 eV or more lies 1.56 eV higher.", "Direct absorption that is under 1 per μm, but can still matter in a thick piece, begins at the least direct gap of 2.58 eV.", "Some polarisation reaches 1 per μm at 2.93 eV, and at 3.44 eV all of them do, a spread of 0.51 eV. By axis, it is first reached at 2.93 eV along a, 3.37 eV along b and 3.44 eV along c.", "Up to 10 eV, the mean ε₂, smoothed by 0.1 eV, has a peak of 7.2 at 5.4 eV.", "The mean index rises by 0.1237 from 656 to 486 nm, for an Abbe number of 11.2, which doesn't count, since the crystal absorbs at or near those wavelengths.", "Sunlight (AM1.5G) offers 6.2 mA/cm² above the band gap of 2.50 eV, of which a film 500 nm thick on a mirror, with no reflection at its front, absorbs 1.8 by direct transitions. With only the radiative loss of a perfect absorber with that gap, a film's efficiency would be 3.6%.", "Spin–orbit coupling, which is left out, narrows the least direct gap by 0.07 eV, and may move the onsets by as much."]}, "run_times": {"this_property": ["HSE06 single point with band energies (16 atoms, 45 k-points, bands at 9 k-points): 32 s on 16 vCPUs (Intel Xeon).", "r²SCAN+rVV10 single point with independent-particle optics (16 atoms, 54 k-points, 127 bands, k·p interpolation between the k-points): 2.0 min on 4 vCPUs (Intel Xeon).", "r²SCAN+rVV10 single point with independent-particle optics (16 atoms, 54 k-points, 1 k-point for the optics, 26 empty bands): 83 s on 4 vCPUs (Intel Xeon).", "Together these used 22 vCPU-minutes."]}}